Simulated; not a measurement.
{"material": "amorphous Zr₀.₇Si₀.₃O₁.₄₅N₀.₃₆ on GaN", "family": "amorphous insulators on GaN and silicon carbide", "design": {"channel": "GaN", "host": "Zr", "guest": "Si", "share": 0.3, "nitrogen": 0.2}, "what": "one cell of amorphous Zr₀.₇Si₀.₃O₁.₄₅N₀.₃₆", "formula": "Zr26N14O53Si11", "method": "Quenched from the melt with the learned potential PET-MAD, which also gave the vibrations, and relaxed with its cell in r²SCAN (our DFT code). The gap with vibrations is from one snapshot, so its difference from the gap at rest is noisy. A gap is at Γ. It passes over one filled level for every 20 anions, and up to as many empty ones that are spread over fewer than ten atoms. The optical permittivity is from r²SCAN in VASP.", "check_against_measurements": {"summary": "Barriers for holes were compared with 18 photoemission values from three groups, mostly of simple oxides on GaN. A change of insulator within one group's values was 0.63 eV off, against 1.03 eV for predicting no change, but among the metal oxides alone it was hardly better than predicting no change. Barriers for electrons failed the same check (1.6 eV off, no better than no change), and oxynitrides, the interface's own dipole and the other properties are unchecked.", "properties": {"barrier for holes": {"bar": "missed, with an error in a change of 0.63 eV, where 0.5 was allowed and predicting no change gives 1.03", "least_change_taken_as_resolved": "0.65 eV"}}, "failed": {"barrier for electrons": "an error in a change of 1.63 eV, against a bar of 0.50 and 1.60 for predicting no change"}}, "known_limit": "Against 12 measured cases on GaN and SiC, ten of this method's conduction edges were within about 0.8 eV, as often high as low. MgO's was about 3 eV too low, and that of an oxide of Al and Ti 1.5 eV too high. So a change in the barrier for electrons between insulators was no better than predicting none.", "caveats": ["By our own rule, a cell is partly crystallised if its cations' strongest Bragg peak is over half a perfect crystal's. Glassy ones have 0.15 to 0.4 of it, and some lie between.", "The hybrid's gaps of these glasses can miss those of real films by about 2 eV either way. Silica's is 9.9 eV against a measured 8.9 (Afanas'ev and Stesmans, 2000), and MgO's barriers on GaN are 2.3 eV for holes and 0.1 for electrons, against a measured 1.2 and 2.8 (Supardan and colleagues, 2019)."], "quench_ps": 13.8, "partly_crystallised": false, "density_g_cm3": 4.692, "optical_permittivity_zz": 4.586, "gap_ev": {"r2scan": 3.397, "hse06": 4.3, "dielectric_dependent_pbe0": 4.789, "dielectric_dependent_pbe0_with_vibrations": 4.443}, "cations": {"Si": {"anions_around": 4.0, "median_bond_angstrom": 1.649}, "Zr": {"anions_around": 6.5, "median_bond_angstrom": 2.175}}, "largest_force_left_ev_angstrom": 0.035, "structure_from_learned_potential": {"lattice_angstrom": [[10.962, 0.0, 0.0], [0.0, 10.962, 0.0], [0.0, 0.0, 10.962]], "sites_fractional": [["O", 0.4401, 0.3552, 0.6328], ["Si", 0.4429, 0.4701, 0.1056], ["Zr", 0.1849, 0.4311, 0.3032], ["Zr", 0.8746, 0.7588, 0.2046], ["O", 0.4222, 0.6912, 0.5881], ["O", 0.5738, 0.1427, 0.5615], ["O", 0.8043, 0.122, 0.0267], ["Si", 0.7776, 0.036, 0.3003], ["Si", 0.2804, 0.9549, 0.1649], ["Zr", 0.3981, 0.5885, 0.4433], ["O", 0.9504, 0.0999, 0.7094], ["N", 0.4125, 0.3529, 0.0067], ["Zr", 0.9903, 0.6248, 0.5066], ["Zr", 0.5154, 0.3738, 0.831], ["O", 0.6489, 0.0119, 0.2299], ["O", 0.9961, 0.2672, 0.5495], ["O", 0.0198, 0.0168, 0.5049], ["O", 0.8385, 0.563, 0.6659], ["Zr", 0.358, 0.6333, 0.8861], ["O", 0.2665, 0.1898, 0.5687], ["Zr", 0.9787, 0.5149, 0.0418], ["Si", 0.7821, 0.4218, 0.6629], ["O", 0.5021, 0.0053, 0.9721], ["O", 0.0145, 0.7381, 0.0793], ["N", 0.9465, 0.3428, 0.0891], ["Zr", 0.6046, 0.8317, 0.7416], ["O", 0.7709, 0.4057, 0.2918], ["Zr", 0.1427, 0.0691, 0.6344], ["O", 0.0844, 0.5079, 0.6488], ["Zr", 0.2996, 0.8189, 0.6437], ["N", 0.8213, 0.1837, 0.2692], ["O", 0.1705, 0.886, 0.242], ["Zr", 0.5645, 0.326, 0.5075], ["N", 0.5961, 0.4844, 0.1265], ["O", 0.2884, 0.6431, 0.3107], ["N", 0.6854, 0.0097, 0.7583], ["O", 0.6636, 0.3064, 0.9357], ["Zr", 0.406, 0.0613, 0.477], ["O", 0.0125, 0.4797, 0.3965], ["O", 0.1109, 0.2694, 0.7514], ["N", 0.6963, 0.8227, 0.5845], ["Zr", 0.6729, 0.5602, 0.2789], ["Zr", 0.9006, 0.3068, 0.3915], ["O", 0.5788, 0.2047, 0.126], ["O", 0.7968, 0.6377, 0.4221], ["O", 0.1107, 0.4966, 0.8966], ["Si", 0.974, 0.2472, 0.6941], ["O", 0.8799, 0.9593, 0.1949], ["O", 0.8372, 0.5381, 0.909], ["Si", 0.7099, 0.759, 0.4492], ["O", 0.9527, 0.9474, 0.9609], ["N", 0.2483, 0.9501, 0.5141], ["Zr", 0.6812, 0.6172, 0.0007], ["N", 0.7282, 0.7331, 0.8435], ["O", 0.1558, 0.724, 0.5282], ["O", 0.1212, 0.5398, 0.1651], ["O", 0.3836, 0.8459, 0.1653], ["N", 0.4397, 0.9792, 0.6757], ["O", 0.2359, 0.9695, 0.0241], ["Zr", 0.4111, 0.235, 0.1882], ["N", 0.674, 0.7364, 0.1449], ["O", 0.766, 0.3612, 0.5268], ["O", 0.5321, 0.5601, 0.8902], ["O", 0.8361, 0.5799, 0.1465], ["O", 0.4851, 0.9291, 0.3984], ["Zr", 0.2032, 0.7052, 0.1609], ["Zr", 0.2344, 0.3256, 0.9365], ["Zr", 0.8433, 0.9641, 0.597], ["Zr", 0.0974, 0.8703, 0.4276], ["N", 0.1857, 0.9319, 0.7678], ["O", 0.3796, 0.4208, 0.2357], ["Si", 0.9185, 0.0383, 0.0696], ["Zr", 0.638, 0.1214, 0.9409], ["O", 0.7859, 0.0491, 0.4517], ["Si", 0.5601, 0.0772, 0.6935], ["O", 0.7642, 0.8529, 0.3448], ["Si", 0.059, 0.2526, 0.1507], ["O", 0.5516, 0.4826, 0.411], ["O", 0.9386, 0.811, 0.5458], ["O", 0.5245, 0.1831, 0.794], ["Si", 0.1004, 0.5859, 0.7734], ["O", 0.0385, 0.1124, 0.11], ["O", 0.3666, 0.595, 0.0737], ["Zr", 0.2495, 0.3654, 0.6279], ["N", 0.2046, 0.2963, 0.1201], ["O", 0.4236, 0.7922, 0.8229], ["O", 0.329, 0.0746, 0.2348], ["O", 0.5807, 0.7106, 0.3768], ["O", 0.324, 0.4444, 0.8036], ["O", 0.2257, 0.6651, 0.7554], ["Zr", 0.5563, 0.8596, 0.2417], ["O", 0.4625, 0.23, 0.377], ["O", 0.6425, 0.4238, 0.7008], ["O", 0.29, 0.17, 0.8669], ["Zr", 0.0848, 0.838, 0.9043], ["Zr", 0.7478, 0.2987, 0.135], ["Si", 0.8454, 0.6451, 0.7996], ["N", 0.9925, 0.696, 0.8014], ["N", 0.2713, 0.4515, 0.4694], ["O", 0.8678, 0.3345, 0.7461], ["O", 0.2238, 0.7356, 0.9777], ["O", 0.0093, 0.7255, 0.33], ["O", 0.0679, 0.273, 0.3017], ["Zr", 0.348, 0.0019, 0.8719]]}, "structure_after_r2scan": {"lattice_angstrom": [[10.752, -0.026, -0.117], [-0.026, 11.276, -0.24], [-0.117, -0.24, 10.88]], "sites_fractional": [["O", 0.4394, 0.3498, 0.6317], ["Si", 0.4433, 0.4645, 0.0999], ["Zr", 0.1897, 0.4411, 0.3016], ["Zr", 0.8723, 0.7647, 0.1989], ["O", 0.4322, 0.697, 0.5957], ["O", 0.5554, 0.1386, 0.5569], ["O", 0.8039, 0.1187, 0.0309], ["Si", 0.776, 0.0549, 0.2981], ["Si", 0.2803, 0.9504, 0.1731], ["Zr", 0.4078, 0.5913, 0.4484], ["O", 0.9549, 0.1119, 0.7123], ["N", 0.4125, 0.3473, 0.9989], ["Zr", 0.9892, 0.631, 0.5072], ["Zr", 0.5126, 0.3698, 0.8257], ["O", 0.6454, 0.0111, 0.2346], ["O", 0.001, 0.2724, 0.547], ["O", 0.0198, 0.0179, 0.5152], ["O", 0.8334, 0.5616, 0.6644], ["Zr", 0.3609, 0.6356, 0.8864], ["O", 0.2656, 0.1863, 0.5681], ["Zr", 0.9777, 0.5102, 0.0403], ["Si", 0.7833, 0.4227, 0.661], ["O", 0.5051, 0.016, 0.977], ["O", 0.0176, 0.7379, 0.0783], ["N", 0.9481, 0.3414, 0.084], ["Zr", 0.6024, 0.8378, 0.7419], ["O", 0.7801, 0.4141, 0.2866], ["Zr", 0.1512, 0.0677, 0.6484], ["O", 0.0807, 0.5098, 0.6421], ["Zr", 0.2976, 0.8173, 0.6457], ["N", 0.8173, 0.1956, 0.274], ["O", 0.1699, 0.8826, 0.2471], ["Zr", 0.5623, 0.323, 0.5042], ["N", 0.6004, 0.482, 0.1216], ["O", 0.2915, 0.6363, 0.3136], ["N", 0.6858, 0.0173, 0.7522], ["O", 0.6693, 0.303, 0.9362], ["Zr", 0.3936, 0.0637, 0.4546], ["O", 0.0172, 0.4878, 0.3931], ["O", 0.1144, 0.2823, 0.7513], ["N", 0.6973, 0.8263, 0.587], ["Zr", 0.6754, 0.5568, 0.2799], ["Zr", 0.9086, 0.3198, 0.3896], ["O", 0.5785, 0.2093, 0.1283], ["O", 0.7966, 0.6327, 0.434], ["O", 0.1067, 0.5004, 0.8934], ["Si", 0.9769, 0.2528, 0.6911], ["O", 0.8771, 0.9674, 0.2035], ["O", 0.8381, 0.5439, 0.9052], ["Si", 0.7112, 0.753, 0.4539], ["O", 0.9501, 0.9411, 0.9696], ["N", 0.2483, 0.9501, 0.5196], ["Zr", 0.6806, 0.6168, 0.9972], ["N", 0.7219, 0.7308, 0.8433], ["O", 0.1572, 0.7281, 0.528], ["O", 0.1261, 0.5402, 0.1583], ["O", 0.3843, 0.8437, 0.1706], ["N", 0.4385, 0.9694, 0.692], ["O", 0.2361, 0.9688, 0.0319], ["Zr", 0.4058, 0.2346, 0.1823], ["N", 0.6723, 0.7368, 0.1404], ["O", 0.7665, 0.359, 0.5231], ["O", 0.5298, 0.5516, 0.8874], ["O", 0.8379, 0.585, 0.1452], ["O", 0.485, 0.9272, 0.4051], ["Zr", 0.2067, 0.703, 0.1634], ["Zr", 0.2299, 0.3189, 0.9256], ["Zr", 0.8409, 0.9689, 0.596], ["Zr", 0.0918, 0.8721, 0.4324], ["N", 0.1834, 0.9217, 0.772], ["O", 0.3845, 0.418, 0.2305], ["Si", 0.9176, 0.0371, 0.0764], ["Zr", 0.6418, 0.1236, 0.9319], ["O", 0.7837, 0.0449, 0.4477], ["Si", 0.5508, 0.0753, 0.6888], ["O", 0.7594, 0.8364, 0.3457], ["Si", 0.0618, 0.254, 0.1469], ["O", 0.5579, 0.4789, 0.4154], ["O", 0.9387, 0.8158, 0.5459], ["O", 0.5182, 0.183, 0.7908], ["Si", 0.099, 0.5846, 0.7714], ["O", 0.0378, 0.1138, 0.1183], ["O", 0.3681, 0.5878, 0.072], ["Zr", 0.247, 0.3639, 0.6205], ["N", 0.2086, 0.2896, 0.1106], ["O", 0.4276, 0.79, 0.834], ["O", 0.3291, 0.0702, 0.2487], ["O", 0.5775, 0.7031, 0.3787], ["O", 0.3192, 0.4356, 0.7996], ["O", 0.2287, 0.6585, 0.7535], ["Zr", 0.5634, 0.8567, 0.25], ["O", 0.4569, 0.2337, 0.3697], ["O", 0.6431, 0.4184, 0.701], ["O", 0.2733, 0.1557, 0.8569], ["Zr", 0.0844, 0.8332, 0.9104], ["Zr", 0.7436, 0.304, 0.1307], ["Si", 0.8422, 0.647, 0.7979], ["N", 0.9923, 0.6959, 0.7968], ["N", 0.2802, 0.454, 0.4685], ["O", 0.8715, 0.3405, 0.7439], ["O", 0.2283, 0.7367, 0.9821], ["O", 0.0049, 0.7257, 0.3288], ["O", 0.0758, 0.2829, 0.2988], ["Zr", 0.3475, 0.9983, 0.8779]]}, "run_times": ["r²SCAN and HSE06 on the channel's crystal in our DFT code (4 atoms): 11 s on 16 vCPUs (Intel Xeon).", "melt, quench and vibrations of the glass with PET-MAD, 6 runs (104 atoms): 2,156 to 2,627 s each on 4 vCPUs (AMD EPYC).", "r²SCAN relaxation of the glass in our DFT code, 6 runs (104 atoms): 199 to 451 s each on 16 vCPUs (AMD EPYC, Intel Xeon).", "levels of the glass in our DFT code, once with HSE06 and twice with dielectric-dependent PBE0, 6 runs (104 atoms): 193 to 361 s each on 16 vCPUs (AMD EPYC, Intel Xeon).", "melt and quench of the insulator on the channel with PET-MAD, 10 runs (289 atoms): 654 to 1,839 s each on 16 vCPUs (AMD EPYC, Intel Xeon).", "r²SCAN relaxation of the stack in our DFT code, 10 runs (379 atoms): 376 to 595 s each on 16 vCPUs (AMD EPYC, Intel Xeon)."]}